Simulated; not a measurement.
{"formula": "MgHgS2", "space_group": "P-4m2", "property": "surface energy and band edges", "of": {"face": "(0 0 1)", "termination": "half a plane of Hg, with S at 1.52 Å beneath it as cut"}, "method": {"name": "r²SCAN on a slab, with HSE06 for the band edges that are marked so", "program": "dft", "known_error": "In our tests on ten faces, ionisation energies were on average 0.4 eV off in HSE06 and 0.8 in r²SCAN, and up to 1.1 and 1.7 too low (MgO), and seven faces' affinities 0.3 and 0.4 eV off on average, and up to 0.9 and 1.2; the surface energy is untested."}, "notes": ["The cut leaves half of one plane on each side, and a face that ends in a whole plane can have very different values.", "The cut breaks 11.8 Hg–S (2.56 Å) bonds per nm², for the two new faces together.", "The slab is bare and stoichiometric. A learned potential (PET-OMat) chose its cut and starting positions, from which r²SCAN relaxed it, with its middle held. A reconstruction may have been missed.", "The values leave out spin–orbit coupling.", "The remaining notes are on the crystal's structure and ground state.", "The gap in r²SCAN is typically 20 to 30% too narrow, by our tests."], "caution": "Some of these results are doubtful; see the notes after them.", "structure": {"cell": {"a": 4.121, "c": 5.711}, "sites": [["Mg", "1a", 0, 0, 0], ["Hg", "1c", 0.5, 0.5, 0.5], ["S", "2g", 0, 0.5, 0.233]], "relaxed_in": "r²SCAN", "starting_structure": "a calculated one, made by putting other elements into a structure from the Materials Project or the Crystallography Open Database and relaxing it with the learned potential PET-OMat", "slab": {"atoms": 32, "thickness_A": 22.8, "surface_cell": {"a": 5.83, "b": 5.83, "gamma": 90.0}}}, "values": {"surface_energy_J_per_m2": 0.26, "ionisation_energy_eV": 6.19, "electron_affinity_eV": 4.67, "ionisation_energy_hse06_eV": 6.54, "electron_affinity_hse06_eV": 4.46, "gap_at_face_eV": 1.52, "tensile_surface_stress_averaged_over_directions_N_per_m": -0.2, "outer_atoms_move_out_from_slab_middle_A": {"Hg": -1.23}}, "ground_state": {"method": "r²SCAN", "program": "dft", "energy_above_hull_meV_per_atom": 37, "magnetic_order": "none"}, "notes_on_the_results": {"notes": ["Relaxing moves Hg atoms by up to 1.2 Å, so the values are of a face that has rearranged, and may no longer end as it was cut."]}, "run_times": {"this_property": ["The learned potential PET-OMat, first guess at the structure, which DFT may not use (4 atoms): 8 s on 4 vCPUs (AMD EPYC).", "The learned potential PET-OMat, screening and relaxations of candidate slabs, 2 runs (at most 128 atoms): 36 s (1 face) and 2.5 min (12 faces) on 16 vCPUs.", "r²SCAN relaxation in a fixed cell (24 atoms, 9 k-points, cell with vacuum, 4 steps): 8 s on 16 vCPUs (AMD EPYC).", "r²SCAN single point, 2 runs: 8 s (8 atoms, 80 k-points) and 16 s (24 atoms, 16 k-points, cell with vacuum) on 4 vCPUs (Intel Xeon 6975P-C).", "r²SCAN relaxation in a fixed cell, 2 runs (cell with vacuum): 16 s (32 atoms, 9 k-points, 2 steps) and 20 s (40 atoms, 6 k-points, 6 steps) on 16 vCPUs (Intel Xeon).", "r²SCAN relaxation in a fixed cell (28 atoms, 6 k-points, cell with vacuum, 5 steps): 57 s on 4 vCPUs (Intel Xeon 6975P-C).", "r²SCAN single point, 5 runs: from 4 s (4 atoms, 144 k-points) to 42 s (28 atoms, 12 k-points, cell with vacuum) on 4 vCPUs, summing to 1.9 min.", "r²SCAN single point (40 atoms, 12 k-points, cell with vacuum): 30 s on 16 vCPUs (Intel Xeon).", "r²SCAN single point with band energies, 2 runs (cell with vacuum): 19 s (32 atoms, 16 k-points, bands at 17 k-points) and 94 s (40 atoms, 12 k-points, bands at 22 k-points) on 16 vCPUs (Intel Xeon).", "r²SCAN single point with band energies, 2 runs (4 atoms, bands at 1 k-point): 3 s (108 k-points) and 3 s (64 k-points) on 4 vCPUs (Intel Xeon).", "HSE06 single point with band energies (4 atoms, 108 k-points, bands at 1 k-point): 9 s on 16 vCPUs (Intel Xeon).", "HSE06 single point, 2 runs (cell with vacuum): 65 s (24 atoms, 9 k-points) and 71 s (28 atoms, 6 k-points) on 16 vCPUs (Intel Xeon).", "Together these used 2.5 vCPU-hours.", "These runs were for 2 cuts of its faces together."]}}